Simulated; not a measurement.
{"formula": "CoGaAlO4", "space_group": "P4_122", "property": "orbital make-up of the electronic states", "method": {"name": "r²SCAN+U (U = 2.3 eV on Co), with Löwdin's projections of the states", "program": "our DFT code", "known_error": "In our tests on eleven compounds of Cr to Ni, VASP's U, which acts on other orbitals than our DFT code's, gave the d states 1 to 9 points more of the valence edge, in one made the lowest empty state another band's, and moved the d states' centre up by up to 0.4 eV and the anion's p down by up to 0.6 in the five where those were compared, while another choice of orbitals often changes a share by 10 to 60% of itself."}, "notes": ["Our DFT code projects the states on free atoms' orbitals, made orthogonal by Löwdin's method, and our own script averages over energy, so counts and shares are approximate.", "A shell's centre is the mean energy of the middle 80% of its filled states, over all its element's atoms, and its marks are the means around their 10% and 90% points. Its count includes its share of the bonds, so a formally empty shell has one too.", "What a shell has below the lowest energy that is counted, as in the 2s bands of N, O and F, is left out, so its count can be short.", "Energies are from the valence-band top, and states are counted down to −12 eV, or −17 for Ga 4s. A shell may have gaps between its marks, so its centre is a mean and needn't be a level. Weight in a distant band can pull a mark far out, and the centre too.", "The U lowers the filled states of the shell that it acts on and raises the empty ones, so these figures depend on its size.", "The shares of the highest filled and the lowest empty state are means over any states that are degenerate with them. Those within 0.3 eV can differ, since a flatter band nearby can outweigh that state.", "The rest of the states lies in shells that aren't named, such as most elements' outer s, or in no orbital, as between the atoms. At the lowest empty state it is so large that the named shells are a poor description. Most metals' empty p shells aren't projected on, so their neighbours' counts and shares take in part of that weight.", "The remaining notes are on the crystal's structure and ground state.", "In our tests on oxides, the gap in r²SCAN with a U missed measured ones by 0.5 eV on average, and was about as often too wide as too narrow.", "r²SCAN+U can choose the wrong magnetic order, or give one to a crystal that really has none."], "caution": "The crystal's structure or ground state is in some doubt; see the notes after the results.", "structure": {"cell": {"a": 5.825, "c": 8.151}, "sites": [["Co", "4a", 0, 0.2412, 0], ["Ga", "4b", 0.5, 0.2422, 0], ["Al", "4c", 0.2572, 0.2572, 0.375], ["O", "8d", 0.0007, 0.2636, 0.7445], ["O", "8d", 0.2622, 0.4924, 0.9926]], "relaxed_in": "r²SCAN+U (U = 2.3 eV on Co)", "starting_structure": "a calculated one from the Open Quantum Materials Database"}, "values": {"filled_shells": {"Co 3d": {"electrons_per_atom": 7.2, "centre_eV": -2.39, "lower_mark_eV": -5.4, "upper_mark_eV": -0.2}, "Ga 4s": {"electrons_per_atom": 0.5, "centre_eV": -6.86, "lower_mark_eV": -7.6, "upper_mark_eV": -4.2}, "Ga 4p": {"electrons_per_atom": 0.7, "centre_eV": -4.97, "lower_mark_eV": -6.7, "upper_mark_eV": -2.9}, "Al 3p": {"electrons_per_atom": 0.7, "centre_eV": -4.58, "lower_mark_eV": -6.6, "upper_mark_eV": -2.2}, "O 2p": {"electrons_per_atom": 5.1, "centre_eV": -3.57, "lower_mark_eV": -6.3, "upper_mark_eV": -1.3}}, "shares_within_0.3_eV_of_the_valence_band_top_percent": {"Co 3d": 64, "O 2p": 33, "Al 3p": 1, "the rest": 1}, "shares_within_0.3_eV_of_the_conduction_band_bottom_percent": {"Co 3d": 93, "O 2p": 4, "the rest": 2}, "shares_of_the_highest_filled_state_percent": {"Co 3d": 62, "O 2p": 36, "Al 3p": 1, "the rest": 1}, "shares_of_the_lowest_empty_state_percent": {"Ga 4s": 21, "O 2p": 2, "the rest": 77}}, "ground_state": {"method": "r²SCAN+U", "program": "our DFT code", "energy_above_hull_meV_per_atom": 65, "magnetic_order": "antiferromagnetic"}, "notes_on_the_results": {"notes": ["The remaining notes are on the crystal's structure and ground state.", "Another structure of this formula, one from OQMD in space group P4_122 too but with its atoms arranged differently, lies 59 meV per atom below the crystal.", "The electrons with a U may settle in several states, and this is the lowest that a search found in this cell."]}, "run_times": {"this_property": ["Our DFT code, r²SCAN+U single point with density of states (56 atoms, 3×3×3 k-mesh, 7×7×7 k-mesh for the density of states, spin-polarised): 7.1 min on 16 vCPUs (Intel Xeon)."]}}